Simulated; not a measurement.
{"formula": "Pt2Si", "space_group": "I4/mmm", "property": "thermal expansion", "method": {"name": "the quasi-harmonic approximation to first order (Grüneisen's relation), by finite displacements in r²SCAN", "program": "The DFT code for the forces and stresses, with our own scripts for the phonons and their sums", "known_error": "In our test of r²SCAN on 24 metals, mostly elements, the mean coefficient near 300 K was typically 10% from the measured one, and nine in ten were within 27%, while along an axis r²SCAN and PBEsol differed by up to 7 × 10⁻⁶/K in seven metals, and by 17 in a layered one."}, "notes": ["The phonons are frozen waves at 18 special wavevectors, in supercells of up to 18 atoms, with the crystal pulled and pushed by up to 0.8%.", "The modes and the stiffness are kept as at 0 K, so above 300 K a real crystal's coefficient usually rises further than these do.", "The full quasi-harmonic approximation, which lets the crystal soften as it swells and here, as a simplification, takes each frequency as a straight line in the strain, is no surer than the first order.", "The listed modes are at the volume of 0 K, and their Grüneisen parameters are for pressure from all sides. A single mode's is less sure than a group's, above all at a low frequency.", "In a metal the axes are much less sure than their mean.", "Left out are defects, melting and other changes of phase, and any anharmonicity beyond the modes' shift with strain.", "A mean coefficient is over the directions, and at one temperature unless a range is named. The bulk moduli are Reuss's bound. Those at 0 and 300 K are the static lattice's at those temperatures' volumes, so they have only the softening that comes from swelling. The modes are grouped by frequency, and their Grüneisen parameters are weighted by heat capacity. Those, the thermal pressures and any compliances are at the volume of 0 K with zero-point motion, and the mean coefficient is the thermal pressure over three times the modulus there.", "Wavevectors q are in the reciprocal axes of the conventional cell.", "The values leave out spin–orbit coupling."], "values": {"mean_linear_expansion_at_300_K_1e-6_per_K": 8.2, "expansion_by_axis_at_300_K_1e-6_per_K": {"a": 5.9, "b": 5.9, "c": 12.7}, "thermal_pressure_by_axis_at_300_K_MPa_per_K": {"a": 5.3, "b": 5.3, "c": 5.5}, "compliances_at_0_K_per_TPa": {"S11 + S12": 3.08, "S13": -1.9, "S33": 5.96}, "mean_linear_expansion_by_temperature_1e-6_per_K": {"100 K": 5.2, "200 K": 7.4, "300 K": 8.2, "400 K": 8.5, "500 K": 8.7, "700 K": 8.8, "1000 K": 8.9, "1300 K": 9.0}, "mean_linear_expansion_from_300_to_1000_K_1e-6_per_K": 8.7, "fully_quasi_harmonic_expansion_at_300_K_1e-6_per_K": 8.6, "mean_gruneisen_parameter_at_300_K": 2.2, "mean_frequency_by_third_of_the_modes_cm-1": {"lowest": 84, "middle": 146, "highest": 334}, "gruneisen_parameter_by_third_of_the_modes": {"lowest": 2.2, "middle": 2.1, "highest": 2.4}, "part_of_mean_expansion_by_third_of_the_modes_1e-6_per_K": {"lowest": 2.9, "middle": 2.7, "highest": 2.6}, "thermal_pressure_at_300_K_MPa_per_K": 5.4, "zero_point_swelling_percent_of_volume": 0.37, "volume_at_300_K_Å3_per_atom": 15.58, "density_at_300_K_g_per_cm3": 14.86, "static_bulk_modulus_GPa": 224, "bulk_modulus_at_0_K_GPa": 222, "bulk_modulus_at_300_K_GPa": 219, "heat_capacity_at_constant_pressure_at_300_K_J_per_K_mol_atoms": 23.5, "specific_heat_at_300_K_J_per_g_K": 0.168, "electrons_part_of_heat_capacity_J_per_K_mol_atoms": 0.2, "calculated_wavevectors": [{"at": "q = (1/6, 0, 1/6)", "percent_of_zone": 3.7, "modes_as_cm-1_and_gruneisen_parameter": [[29, 1.4], [49, 1.6], [70, 2.2], [132, 3.0], [172, 1.89], [172, 1.94], [314, 2.49], [321, 2.46], [342, 2.3]]}, {"at": "q = (1/6, 0, 1/2)", "percent_of_zone": 3.7, "modes_as_cm-1_and_gruneisen_parameter": [[60, 2.6], [68, 1.9], [100, 2.9], [108, 2.9], [165, 1.8], [170, 1.77], [308, 2.62], [313, 2.57], [380, 2.02]]}, {"at": "q = (1/6, 0, 5/6)", "percent_of_zone": 3.7, "modes_as_cm-1_and_gruneisen_parameter": [[83, 2.5], [84, 2.3], [92, 2.0], [131, 2.7], [152, 1.6], [164, 1.9], [306, 2.75], [311, 2.68], [401, 1.94]]}, {"at": "q = (1/2, 0, 1/2)", "percent_of_zone": 1.9, "modes_as_cm-1_and_gruneisen_parameter": [[75, 2.8], [106, 3.2], [116, 1.5], [130, 1.9], [136, 2.2], [146, 2.1], [306, 2.66], [320, 2.59], [362, 2.22]]}, {"at": "q = (1/2, 0, 1/6)", "percent_of_zone": 3.7, "modes_as_cm-1_and_gruneisen_parameter": [[71, 1.8], [115, 1.5], [120, 2.5], [127, 2.1], [133, 2.2], [148, 2.1], [308, 2.66], [331, 2.45], [351, 2.22]]}, {"at": "q = (1/6, 1/6, 1/3)", "percent_of_zone": 7.4, "modes_as_cm-1_and_gruneisen_parameter": [[45, 2.1], [51, 1.8], [107, 2.2], [118, 2.9], [158, 1.9], [174, 1.83], [314, 2.5], [319, 2.52], [361, 2.17]]}, {"at": "q = (1/6, 1/6, 0)", "percent_of_zone": 3.7, "modes_as_cm-1_and_gruneisen_parameter": [[36, 1.5], [40, 1.9], [99, 1.9], [131, 3.0], [158, 1.9], [171, 1.87], [315, 2.5], [330, 2.5], [341, 2.18]]}, {"at": "q = (1/6, 1/6, 2/3)", "percent_of_zone": 7.4, "modes_as_cm-1_and_gruneisen_parameter": [[71, 2.4], [89, 2.3], [92, 2.6], [122, 2.8], [152, 1.8], [171, 1.79], [310, 2.66], [316, 2.58], [381, 2.08]]}, {"at": "q = (1/6, 1/6, 1)", "percent_of_zone": 3.7, "modes_as_cm-1_and_gruneisen_parameter": [[77, 2.6], [94, 2.1], [103, 2.1], [125, 2.4], [145, 1.5], [170, 2.04], [307, 2.75], [316, 2.57], [391, 2.01]]}, {"at": "q = (1/3, 1/6, 1/2)", "percent_of_zone": 7.4, "modes_as_cm-1_and_gruneisen_parameter": [[71, 3.2], [84, 2.0], [101, 2.9], [132, 2.0], [139, 2.0], [168, 1.8], [314, 2.57], [321, 2.52], [361, 2.22]]}, {"at": "q = (1/3, 1/6, 1/6)", "percent_of_zone": 7.4, "modes_as_cm-1_and_gruneisen_parameter": [[57, 1.8], [72, 1.6], [122, 2.8], [134, 2.0], [139, 2.0], [162, 1.9], [312, 2.57], [329, 2.51], [357, 2.13]]}, {"at": "q = (1/3, 1/6, 5/6)", "percent_of_zone": 7.4, "modes_as_cm-1_and_gruneisen_parameter": [[84, 2.3], [88, 1.9], [110, 2.3], [127, 2.1], [133, 1.7], [173, 1.97], [309, 2.7], [331, 2.36], [361, 2.22]]}, {"at": "q = (1/2, 1/6, 1/3)", "percent_of_zone": 14.8, "modes_as_cm-1_and_gruneisen_parameter": [[66, 2.0], [102, 2.1], [109, 2.2], [114, 2.3], [145, 2.0], [161, 2.0], [312, 2.61], [328, 2.49], [354, 2.22]]}, {"at": "q = (1/2, 1/6, 0)", "percent_of_zone": 7.4, "modes_as_cm-1_and_gruneisen_parameter": [[79, 2.2], [102, 1.7], [109, 2.0], [121, 2.6], [142, 1.9], [163, 2.0], [310, 2.67], [341, 2.4], [351, 2.14]]}, {"at": "q = (1/2, 1/3, 1/6)", "percent_of_zone": 7.4, "modes_as_cm-1_and_gruneisen_parameter": [[82, 2.1], [92, 1.9], [94, 2.0], [107, 2.6], [146, 1.7], [181, 2.01], [314, 2.66], [337, 2.45], [368, 1.99]]}, {"at": "q = (1/2, 1/3, 1/2)", "percent_of_zone": 3.7, "modes_as_cm-1_and_gruneisen_parameter": [[82, 2.6], [89, 2.5], [94, 2.0], [96, 2.1], [149, 1.8], [178, 1.99], [329, 2.51], [333, 2.39], [349, 2.29]]}, {"at": "q = (1/2, 1/2, 0)", "percent_of_zone": 1.9, "modes_as_cm-1_and_gruneisen_parameter": [[88, 2.3], [91, 2.0], [92, 2.3], [100, 2.4], [145, 1.7], [189, 2.02], [311, 2.71], [336, 2.46], [387, 1.81]]}, {"at": "q = (1/2, 1/2, 1/3)", "percent_of_zone": 3.7, "modes_as_cm-1_and_gruneisen_parameter": [[78, 2.0], [87, 2.1], [91, 2.1], [95, 2.6], [147, 1.7], [185, 2.01], [324, 2.52], [333, 2.49], [363, 2.08]]}]}, "measured": ["Measured: density 16.268 g/cm³ (X-ray).", "Measured: volume 15.49 Å³/atom (diffraction)."], "structure": {"cell": {"a": 3.945, "c": 5.952}, "sites": [["Pt", "4d", 0, 0.5, 0.25], ["Si", "2a", 0, 0, 0]], "relaxed_in": "r²SCAN", "starting_structure": "a measured one from the Crystallography Open Database"}, "ground_state": {"method": "r²SCAN", "program": "dft", "energy_above_hull_meV_per_atom": 0, "magnetic_order": "none"}, "notes_on_the_results": {"notes": ["As a check, a set that samples the zone more coarsely (9 special wavevectors, in supercells of up to 12 atoms) gives a mean coefficient of 8.2 × 10⁻⁶/K and a mean Grüneisen parameter of 2.19. Along an axis the two sets' coefficients differ by up to 0.9 × 10⁻⁶/K. Both sets were chosen by the learned potentials PET-MAD and PET-OMat, which give 2.3 and 8.5 × 10⁻⁶/K for the mean coefficient, on structures that the potentials relaxed and DFT didn't.", "In the coarser set of wavevectors, the Grüneisen parameters of the groups of modes differ by up to 0.05, and their mean frequencies by up to 1%.", "No mode at these wavevectors has a negative Grüneisen parameter.", "In DFT the crystal has no imaginary mode at the wavevectors that were calculated for these numbers, near the volume that zero-point motion gives it. The electrons are smeared by 0.25 eV, which can hide an instability that comes from states near the Fermi level. The crystal is stable throughout the zone in the learned potentials PET-MAD and PET-OMat, on structures that the potentials relaxed and DFT didn't. But in the learned potential PET-OMAD, which relaxes the structure in place of DFT, the crystal gives way to a deformation that keeps its symmetry. None of the distortions that DFT tried, frozen in with nothing relaxed, lowers its energy noticeably. If it has a very soft mode after all, so few wavevectors miss what that adds.", "A separate calculation of its harmonic spectrum, by frozen waves, found no imaginary mode at its own wavevectors."]}, "run_times": {"this_property": ["The learned potential PET-OMAD, relaxation and elastic constants (3 atoms): 9 s on 4 vCPUs (Intel Xeon).", "The learned potential PET-MAD, relaxation, and quasi-harmonic phonons in supercells (3-atom unit cell): 55 s on 4 vCPUs (Intel Xeon).", "The learned potential PET-OMat, relaxation, and quasi-harmonic phonons in supercells (3-atom unit cell): 37 s on 4 vCPUs (Intel Xeon).", "The learned potential PET-MAD, search for soft phonons and shears in small supercells, with nothing relaxed (3-atom unit cell, 18 irreducible q-points): 24 s on 4 vCPUs (Intel Xeon).", "The learned potential PET-OMat, search for soft phonons and shears in small supercells, with nothing relaxed (3-atom unit cell, 18 irreducible q-points): 18 s on 4 vCPUs (Intel Xeon).", "r²SCAN single point, 313 runs: from 6 s (12 atoms, 160 k-points) to 39 s (18 atoms, 96 k-points) on 16 vCPUs, summing to 96 min.", "r²SCAN single point, 37 runs: from 7 s (3 atoms, 15×15×15 k-mesh) to 25 s (12 atoms, 486 k-points) on 4 vCPUs (AMD EPYC), summing to 9.4 min.", "Together these used 26 vCPU-hours."]}}